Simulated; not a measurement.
{"material": "amorphous SiO₂/largely crystalline HfO₂ with an oxide layer of 75% Eu and 25% La", "family": "dipole layers between amorphous silica and largely crystalline hafnia", "design": {"dopant": "Eu", "codopant": "La", "share": 25}, "added_cations_1e14_per_cm2": {"Eu": 5.44, "La": 1.81}, "method": "Learned potentials made this structure. NEP89 quenched the two films, and PET-MAD relaxed them, and then, with every mass set to 25 u, melted the middle of the stack at 5000 K, held it at 3200 K for 4.5 ps, cooled it to 1400 K in 9 ps and then to 100 K, and relaxed it. r²SCAN in VASP at 420 eV (PAW, Γ point, dipole correction) then relaxed it for up to 12 steps, towards 0.12 eV/Å. Atoms tagged 0 stayed where the potentials put them, and those tagged 2 moved as one body. A threshold shift is the vacuum step of a blank, which is the same stack with a layer of HfO₂, less this stack's. The learned potential is poor for open 4f shells, so it melted Y in place of Eu, and only the DFT relaxation tells the two apart. There Eu is trivalent, with its 4f electrons held in the core, so their levels are left out of the gap. Our DFT code has no PAW file of Eu, Gd or Yb with 4f in the core, so VASP calculated these cells. The undoped ones are our DFT code's.", "check_against_measurements": "This method missed its check: for six elements, differences between mean shifts were 0.32 V off, where 0.25 was allowed and predicting no change gives 0.44. That supports a large change's direction, and not its size. The other quantities are unchecked. No measured shift was compared for Eu.", "limits": "There is no silicon channel, gate metal or fixed charge, and the layer was put at the interface by hand. The potentials have no explicit long-range electrostatics. PET-MAD's energies favour large dipoles more than r²SCAN's do, so it probably exaggerates differences between layers. The slab's free faces can set its gap. The melt's height is fixed by an assumed volume for each oxide, which the added thickness mostly repeats.", "note": "This is one small glass. Its step scatters from glass to glass by 0.6 to 1.2 V, depending on the layer, so only the mean of many is a prediction. A state's shares are of its weight inside VASP's PAW spheres, and another division would give other shares.", "zero_of_the_shifts": "The blank only adds HfO₂ to HfO₂, which should shift nothing, yet its vacuum step lies 0.26 ± 0.05 V from that of the stack with no layer, for an unknown cause. So the zero of these shifts is unsure by about that much, and those from the blank were mostly more negative than the measured ones.", "threshold_shift_of_all_cells_V": {"mean": -0.453, "standard_error": 0.068, "cells": 128, "mean_from_the_stack_with_no_layer": -0.188}, "r2SCAN": {"vacuum_step_hafnia_less_silica_eV": -1.321, "slab_gap_eV": 4.037, "highest_filled_state_shares": {"O": 0.95, "Si": 0.0, "Hf": 0.05, "Eu": 0.0, "La": 0.0}, "lowest_empty_state_shares": {"O": 0.18, "Si": 0.0, "Hf": 0.81, "Eu": 0.01, "La": 0.0}, "threshold_shift_V": -0.199, "largest_force_left_eV_per_angstrom": 0.188, "dopants": {"Eu": {"effective_coordination_number": 5.98, "oxygen_bond_angstrom": 2.367, "share_of_its_oxygens_on_Si": 0.48, "share_of_its_oxygens_on_Hf": 0.58}, "La": {"effective_coordination_number": 6.08, "oxygen_bond_angstrom": 2.502, "share_of_its_oxygens_on_Si": 0.64, "share_of_its_oxygens_on_Hf": 0.45}}, "Si_O_Si_bridges": 40, "oxygens_on_one_Si": 16, "O_O_bonds": 0}, "structure_from_the_learned_potentials": {"cell_angstrom": [10.5, 10.5, 30.0], "elements": "O Si O Si O O O Si O O Si Si O O Si Si O Si O Si O O O O O O Si O O Si Si O Si O O O O O O O O O Si O Si Si Si Si O O O O O O O O Si Si O O O O Si Si O O Si O O O O Si O O Hf O Hf O O O O O O O Hf Hf O Hf O O O O O O O O O O O Hf O Hf O O O Hf Hf O Hf O Hf O O O O Hf O O O O O Hf Hf Hf O Hf O Hf O O O O O Hf Hf O Hf Hf Hf O Hf O Hf O O O O O Eu Eu O La Eu O O Eu Eu O O O O O La Eu", "tags": "10011010111001110001011000111001110010000001100101111000100010110011111012112111111111122212211122222221211122212221212122211111222121122221112211111111111111111111", "positions_angstrom": [[6.867, 0.117, 11.095], [8.084, 5.656, 6.885], [2.458, 1.23, 8.081], [8.006, 0.828, 15.119], [4.647, 6.269, 10.123], [4.621, 7.228, 5.79], [2.508, 2.828, 10.175], [8.967, 0.831, 7.469], [2.906, 7.512, 13.379], [6.007, 8.313, 10.866], [2.613, 1.543, 11.207], [7.81, 8.662, 7.086], [7.625, 8.585, 8.72], [6.167, 4.472, 14.11], [2.256, 6.309, 12.513], [6.686, 9.391, 9.921], [8.011, 5.58, 8.513], [2.859, 3.557, 6.052], [8.404, 7.239, 6.558], [10.264, 5.04, 14.032], [5.014, 1.647, 7.528], [0.196, 5.141, 15.577], [9.239, 4.491, 10.744], [6.356, 9.006, 6.454], [0.539, 3.223, 8.25], [4.599, 8.04, 8.253], [5.749, 1.354, 11.292], [7.652, 6.342, 10.716], [5.913, 6.069, 12.351], [5.016, 5.669, 6.204], [3.93, 6.607, 8.68], [6.874, 7.272, 14.881], [1.253, 7.35, 9.57], [1.881, 6.868, 11.006], [9.648, 1.973, 6.52], [4.716, 5.544, 7.782], [8.617, 0.533, 13.604], [10.43, 6.488, 9.237], [6.643, 5.344, 6.12], [5.637, 10.237, 9.043], [2.336, 6.854, 8.437], [2.965, 3.714, 7.663], [6.07, 1.26, 8.675], [9.273, 0.608, 16.156], [6.021, 6.716, 10.907], [10.417, 3.417, 6.731], [4.815, 8.59, 6.724], [9.46, 9.819, 12.833], [9.85, 0.458, 8.764], [9.654, 9.946, 11.201], [8.608, 8.436, 13.034], [7.294, 4.613, 16.511], [1.399, 0.602, 10.694], [3.967, 4.629, 5.457], [7.546, 1.38, 8.027], [0.984, 8.976, 9.329], [8.365, 7.395, 14.251], [3.644, 0.997, 6.939], [3.87, 9.921, 6.509], [9.304, 4.615, 6.5], [3.273, 5.068, 12.863], [1.226, 3.705, 5.748], [8.984, 5.738, 9.792], [6.652, 3.622, 15.371], [8.76, 9.914, 6.681], [3.258, 1.998, 5.692], [0.207, 10.263, 9.976], [9.316, 7.725, 15.507], [5.98, 2.254, 9.935], [7.806, 2.478, 15.172], [0.392, 9.865, 13.578], [2.073, 2.758, 8.616], [5.645, 7.923, 17.902], [3.255, 9.103, 22.721], [7.831, 3.319, 18.052], [1.586, 10.311, 16.111], [1.503, 7.989, 23.007], [1.668, 8.047, 20.895], [1.346, 2.731, 20.876], [6.732, 0.006, 15.605], [4.253, 5.348, 16.334], [7.635, 3.324, 20.053], [8.82, 0.779, 20.168], [5.321, 2.753, 15.696], [3.233, 9.059, 20.457], [3.779, 7.038, 17.359], [5.846, 10.23, 19.708], [10.254, 0.076, 24.11], [8.502, 4.173, 24.536], [5.001, 4.173, 24.543], [6.883, 6.15, 19.346], [8.505, 1.368, 24.484], [1.505, 9.427, 24.533], [4.939, 8.042, 20.884], [2.685, 2.888, 15.402], [4.008, 5.35, 19.941], [10.252, 9.103, 22.72], [8.502, 9.425, 24.535], [5.003, 6.616, 24.486], [3.254, 5.323, 24.112], [10.25, 1.326, 22.525], [3.255, 0.072, 24.112], [1.5, 6.617, 24.478], [3.773, 1.25, 17.629], [1.499, 1.369, 24.482], [6.666, 8.132, 19.844], [0.392, 0.995, 20.422], [7.874, 9.003, 18.2], [6.753, 0.074, 24.112], [3.256, 3.853, 22.721], [8.501, 2.738, 23.01], [0.859, 5.542, 19.716], [6.749, 3.854, 22.722], [3.255, 1.326, 22.53], [5.004, 9.424, 24.539], [2.297, 4.375, 20.113], [6.748, 6.577, 22.53], [0.476, 1.366, 18.456], [6.751, 9.105, 22.72], [5.228, 2.679, 20.881], [10.253, 6.576, 22.525], [8.502, 7.989, 23.009], [6.752, 5.322, 24.114], [0.448, 5.207, 17.581], [3.883, 8.044, 15.757], [9.119, 0.056, 18.132], [0.796, 6.012, 13.21], [5.821, 4.575, 20.07], [1.506, 4.175, 24.535], [3.254, 6.576, 22.528], [5.006, 1.367, 24.488], [7.32, 1.367, 18.148], [8.504, 6.614, 24.479], [2.098, 0.188, 17.956], [3.853, 3.308, 17.005], [10.254, 3.851, 22.72], [5.003, 7.986, 23.011], [1.505, 2.738, 23.008], [10.254, 5.323, 24.109], [9.522, 6.493, 18.085], [6.758, 1.381, 20.341], [8.376, 8.094, 20.867], [5.002, 2.736, 23.012], [6.752, 1.328, 22.528], [0.116, 9.492, 18.992], [9.997, 3.55, 13.541], [8.792, 5.847, 13.715], [2.391, 1.991, 12.748], [4.076, 3.177, 13.654], [5.588, 10.19, 17.403], [2.264, 3.939, 18.183], [0.766, 1.658, 14.579], [7.647, 4.459, 12.279], [5.974, 2.377, 12.507], [5.595, 3.68, 18.338], [7.668, 6.953, 17.048], [10.245, 7.472, 19.954], [2.251, 0.262, 20.165], [1.792, 6.808, 17.219], [4.144, 0.914, 11.234], [9.696, 3.639, 17.852], [3.238, 8.981, 18.445], [1.328, 8.19, 15.139], [4.818, 6.526, 14.257]]}, "structure_after_r2SCAN": {"cell_angstrom": [10.5, 10.5, 30.0], "elements": "O Si O Si O O O Si O O Si Si O O Si Si O Si O Si O O O O O O Si O O Si Si O Si O O O O O O O O O Si O Si Si Si Si O O O O O O O O Si Si O O O O Si Si O O Si O O O O Si O O Hf O Hf O O O O O O O Hf Hf O Hf O O O O O O O O O O O Hf O Hf O O O Hf Hf O Hf O Hf O O O O Hf O O O O O Hf Hf Hf O Hf O Hf O O O O O Hf Hf O Hf Hf Hf O Hf O Hf O O O O O Eu Eu O La Eu O O Eu Eu O O O O O La Eu", "tags": "10011010111001110001011000111001110010000001100101111000100010110011111012112111111111122212211122222221211122212221212122211111222121122221112211111111111111111111", "positions_angstrom": [[6.868, 0.113, 11.095], [8.084, 5.656, 6.885], [2.458, 1.23, 8.081], [7.948, 0.916, 15.022], [4.666, 6.267, 10.114], [4.621, 7.228, 5.79], [2.516, 2.838, 10.17], [8.967, 0.831, 7.469], [2.856, 7.584, 13.389], [6.024, 8.297, 10.864], [2.602, 1.556, 11.207], [7.81, 8.662, 7.086], [7.625, 8.585, 8.72], [6.042, 4.521, 14.151], [2.212, 6.385, 12.511], [6.684, 9.384, 9.921], [8.011, 5.58, 8.513], [2.859, 3.557, 6.052], [8.404, 7.239, 6.558], [10.261, 5.14, 14.06], [5.014, 1.647, 7.528], [0.247, 5.267, 15.587], [9.26, 4.473, 10.723], [6.356, 9.006, 6.454], [0.539, 3.223, 8.25], [4.599, 8.04, 8.253], [5.78, 1.37, 11.303], [7.688, 6.359, 10.708], [5.934, 6.037, 12.337], [5.016, 5.669, 6.204], [3.93, 6.607, 8.68], [6.873, 7.382, 14.834], [1.248, 7.36, 9.557], [1.879, 6.924, 10.999], [9.648, 1.973, 6.52], [4.716, 5.544, 7.782], [8.604, 0.594, 13.532], [10.43, 6.488, 9.237], [6.643, 5.344, 6.12], [5.637, 10.237, 9.043], [2.336, 6.854, 8.437], [2.965, 3.714, 7.663], [6.07, 1.26, 8.675], [9.184, 0.719, 16.103], [6.053, 6.694, 10.9], [10.417, 3.417, 6.731], [4.815, 8.59, 6.724], [9.457, 9.869, 12.8], [9.85, 0.458, 8.764], [9.668, 9.988, 11.18], [8.623, 8.478, 12.987], [7.286, 4.666, 16.477], [1.435, 0.596, 10.65], [3.967, 4.629, 5.457], [7.546, 1.38, 8.027], [0.984, 8.976, 9.329], [8.374, 7.472, 14.228], [3.644, 0.997, 6.939], [3.87, 9.921, 6.509], [9.304, 4.615, 6.5], [3.217, 5.138, 12.84], [1.226, 3.705, 5.748], [8.991, 5.736, 9.791], [6.601, 3.669, 15.375], [8.76, 9.914, 6.681], [3.258, 1.998, 5.692], [0.221, 10.272, 9.958], [9.324, 7.844, 15.475], [5.978, 2.256, 9.933], [7.742, 2.564, 14.994], [0.378, 9.936, 13.567], [2.073, 2.758, 8.616], [5.571, 8.07, 17.934], [3.192, 9.319, 22.664], [7.812, 3.481, 18.074], [1.551, 10.454, 16.081], [1.44, 8.205, 22.95], [1.638, 8.261, 20.86], [1.297, 2.971, 20.839], [6.658, 0.101, 15.481], [4.204, 5.476, 16.384], [7.592, 3.493, 20.07], [8.762, 0.935, 20.112], [5.308, 2.78, 15.791], [3.179, 9.302, 20.441], [3.739, 7.161, 17.406], [5.787, 10.421, 19.686], [10.191, 0.292, 24.052], [8.439, 4.389, 24.478], [4.938, 4.389, 24.486], [6.868, 6.328, 19.355], [8.442, 1.583, 24.427], [1.442, 9.643, 24.476], [4.872, 8.265, 20.858], [2.673, 2.995, 15.397], [4.002, 5.593, 19.802], [10.19, 9.319, 22.663], [8.439, 9.641, 24.478], [4.94, 6.832, 24.429], [3.192, 5.539, 24.054], [10.187, 1.542, 22.468], [3.192, 0.288, 24.055], [1.437, 6.833, 24.421], [3.643, 1.415, 17.66], [1.436, 1.585, 24.425], [6.596, 8.323, 19.823], [0.308, 1.305, 20.368], [7.807, 9.159, 18.196], [6.69, 0.29, 24.055], [3.193, 4.069, 22.664], [8.438, 2.954, 22.952], [0.874, 5.697, 19.707], [6.686, 4.07, 22.665], [3.192, 1.542, 22.472], [4.941, 9.64, 24.482], [2.325, 4.571, 20.084], [6.685, 6.793, 22.473], [0.376, 1.532, 18.402], [6.688, 9.321, 22.662], [5.158, 2.887, 20.843], [10.19, 6.791, 22.468], [8.439, 8.204, 22.952], [6.689, 5.538, 24.056], [0.448, 5.331, 17.582], [3.844, 8.182, 15.809], [9.048, 0.202, 18.082], [0.744, 6.113, 13.191], [5.788, 4.764, 20.035], [1.443, 4.391, 24.478], [3.191, 6.792, 22.471], [4.944, 1.583, 24.431], [7.288, 1.551, 18.107], [8.442, 6.83, 24.422], [1.969, 0.306, 17.943], [3.805, 3.416, 17.004], [10.191, 4.067, 22.663], [4.94, 8.202, 22.954], [1.442, 2.953, 22.951], [10.191, 5.539, 24.052], [9.498, 6.583, 18.046], [6.697, 1.562, 20.303], [8.3, 8.318, 20.845], [4.939, 2.952, 22.955], [6.689, 1.544, 22.471], [0.09, 9.599, 18.738], [9.994, 3.643, 13.576], [8.777, 5.904, 13.764], [2.306, 2.011, 12.732], [4.054, 3.22, 13.61], [5.452, 10.348, 17.316], [2.233, 4.078, 18.179], [0.728, 1.714, 14.561], [7.693, 4.368, 12.325], [6.06, 2.403, 12.5], [5.588, 3.847, 18.336], [7.612, 7.07, 17.039], [10.194, 7.647, 19.899], [2.072, 0.43, 20.149], [1.76, 6.958, 17.264], [4.156, 0.983, 11.304], [9.669, 3.795, 17.852], [3.181, 9.176, 18.442], [1.321, 8.29, 15.146], [4.795, 6.61, 14.263]]}, "run_times": ["melt and quench of 2 cells with the learned potential PET-MAD, 64 runs (164 atoms): 1,841 to 7,386 s each on 4 vCPUs (AMD EPYC, Intel Xeon).", "r²SCAN relaxation in VASP, 128 runs (164 atoms): 1,684 to 7,032 s each on 16 vCPUs (AMD EPYC, Intel Xeon).", "HSE06 single point in VASP, 4 runs (164 atoms): 1,469 to 5,395 s each on 16 vCPUs (AMD EPYC, Intel Xeon)."]}